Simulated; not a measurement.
{"film": "amorphous In–Ga oxide (In:Ga = 1:5)", "defect": "an added water molecule", "series": "Water molecules in amorphous In–Ga oxide (In:Ga = 1:5), from site to site", "method": "Plane-wave PAW DFT in our DFT code, at the one k-point (¼, ¼, ¼) and at the film's own fixed lattice. r²SCAN found the structures, with the middle of a smooth cutoff at 330 eV in the searches and then at 540 eV. HSE06, DD-PBE0 and HISS are single points at those structures, at 510 eV. DD-PBE0 has 1/ε∞ = 0.298 of exact exchange, by the film's calculated ε∞, and HISS is a double range-separated hybrid. An even number of electrons was relaxed without spin, and then tested for a lower magnetic state in r²SCAN, but not in the hybrids. \"HSE06, relaxed\" is no single point, but has each structure converged again in HSE06. At each charge DFT relaxed starting structures about the site. Where a first round of those gave a form of the wanted sort, with an even number of electrons, a learned potential proposed more. The lowest form of that sort was taken, which needn't be the lowest in the cell. Where hops were searched, it then settled, step by step, into any lower minimum that it reaches with its charge kept, either over less than 0.2 eV or, if that minimum is no hop away, by a way no higher than its lowest hop. The film wasn't annealed about it. Only the neutral molecule was searched, whole or split into two hydroxyls. For those, each H in turn was also tried on every O within 6 Å of the chosen one, so they needn't be neighbours. The first starts lay within about 3.5 Å of the chosen O, and were followed wherever they relaxed to. No dispersion correction was added, which would lower a molecule's energy in the film. Its turning and rattling are treated as harmonic vibrations, which is crude in a wide void. A formation energy counts from the free molecule at rest. The edges are from a 2×2×2 mesh through Γ. Electrons that spread over more than a quarter of the atoms are the band's, and give no value. Atoms' charges and spins, lengths and harmonic wavenumbers are r²SCAN's, the last with all but the defect's own atoms held. A free energy adds the ideal gases, those atoms' modes and an O₂'s spin states, less the chosen O's three modes for each O of the film that those atoms include or replace, and no other change in the film's vibrations or edges. To see whether the glass itself had relaxed, each of r²SCAN's forms was undone and relaxed, which can miss a gain. A form one hop away wasn't, and may include one. It's the end of a hop that was recorded, and others may end lower. In, Ga and Zn count as bonded to O, F or N within 2.65, 2.35 and 2.5 Å, and to Cl within 0.35 more. Two anions are bonded within 2.1 Å, or 2.3 with Cl. A metal's count of O leaves out an added O₂. Its bond to O is broken or made if it passes that length by 0.15 Å on both sides. Coordinates are in Å from the middle of the defect's anions, or from the O that has most of a lone hole, as are a form's distances to the chosen site and to other forms. The film's change leaves out any atom that is added or taken out, with its bonds.", "film's_making": "The film is modelled by 8 cubic, periodic and stoichiometric cells of 180 atoms, with no surface and no hydrogen of their own. A learned potential cooled each from a melt, at 10 K/ps from 1,900 to 700 K, at no pressure. r²SCAN relaxed the cells to zero pressure, though a cube keeps a shear stress of about 1 GPa, and aged them: it put a vacancy (neutral, and +2) or a proton at each O, or a hydride beside each metal atom, relaxed, undid that and relaxed again, and kept any form that was over 0.04 eV lower with no O–O or metal–metal bond. A wider search can still find lower ones. A sputtered or ALD film isn't made so, and its structure may differ.", "known_errors": "At 30 sites of ten such defects in three compositions, r²SCAN's search was repeated with up to twice the starts and other random shakes. Of their 55 forms, 51 kept their energy within 0.05 eV. The other four differed by 0.3 to 0.5 eV (20 to 35% of r²SCAN's mean gap), two each way, so a search can miss a lower form. In cells four times as large, relaxed again in r²SCAN at the lower cutoff and with no new search, 55 formation energies moved by 0.13 eV, and 39 levels by 0.12 (root mean squares; both about 9% of that gap). Those of charged added O, of two holes and of two trapped electrons moved by up to 0.5. At the same structures, 16 r²SCAN levels differed in VASP by 0.04 eV, and 47 formation energies by 0.08 (root mean squares; 3 and 6% of that gap).", "lab_check": "No energy or level of this defect in an amorphous film was compared with a measurement, so those and their trends with composition are unchecked. In crystals, the enthalpies of making Zn(OH)₂, GaOOH and In(OH)₃ from their metals' oxides and water vapour were compared with measured ones, at 298 K and with r²SCAN's harmonic modes. HSE06's were 20% off (0.14 eV for each H₂O; a root mean square), within our bar of 0.2 eV, DD-PBE0's 19%, HISS's 18% and r²SCAN's 6%. HSE06's changes between metals were off by 97% of the measured changes (0.2 eV), which misses our bar of 50%, mostly as it binds GaOOH's water too weakly. The other hybrids' were about as far off, and r²SCAN's by 25%.", "cell": {"atoms": "In12 Ga60 O108", "side_Å": 13.06, "film's_density_g/cm³": 5.5}, "site": "cell 3, site 105, an O that was chosen beside its cell's widest void", "cell's_gap_eV": {"r²SCAN": 2.07, "HSE06": 3.22, "DD-PBE0": 4.42, "HISS": 4.27, "HSE06, relaxed": 3.26}, "charges": [{"charge": "0", "starting_structures": "181", "it_is": "two hydroxyls", "its_anions": [{"atom": "O", "its_metals_(and_how_many_O_each_has)": "Ga at 1.96 Å (5 O), Ga at 2.25 Å (5 O), In at 2.31 Å (6 O)", "Bader_charge_e": -1.28}, {"atom": "O", "its_metals_(and_how_many_O_each_has)": "Ga at 1.91 Å (5 O), Ga at 1.96 Å (5 O)", "Bader_charge_e": -1.29}], "hydrogen": [{"nearest_O_Å": 0.968, "next_O_Å": 1.99, "between_those_O_Å": 2.9, "nearest_O's_metals": "Ga at 1.91 Å (5 O), Ga at 1.96 Å (5 O)", "other_H_Å": 3.753, "Bader_charge_e": 0.61}, {"nearest_O_Å": 0.972, "next_O_Å": 2.28, "between_those_O_Å": 3.22, "nearest_O's_metals": "Ga at 1.96 Å (5 O), Ga at 2.25 Å (5 O), In at 2.31 Å (6 O)", "other_H_Å": 3.753, "Bader_charge_e": 0.6}], "from_the_chosen_site_Å": 1.81, "film's_change": {"furthest_move": "O by 0.45 Å", "bonds_made": "1 Ga–O"}, "atoms_within_3.5_Å_xyz": "Ga -0.27 -0.16 -0.98; O 0.86 -1.40 0.05; O -0.86 1.40 -0.05; H 0.35 -1.72 0.81; O 1.43 0.79 -1.15; H -0.30 1.97 0.50; O -2.02 -0.71 -0.44; Ga 2.20 0.35 0.51; O 1.18 0.57 2.06; Ga -2.49 0.66 0.75; O -0.62 -0.86 -2.66; Ga 0.47 -0.40 3.43", "its_own_atoms'_wavenumbers_cm⁻¹": [3663, 3635, 959, 943, 749, 614, 488, 469, 455, 319, 282, 199], "formation_energy_eV": {"r²SCAN": -0.67, "HSE06": -0.3, "DD-PBE0": -0.34, "HISS": -0.37, "HSE06, relaxed": -0.29}, "to_add_for_a_free_energy_eV": {"against": "0.01 bar of H₂O", "100 °C": 0.85}, "lowest_form_of_the_other_sort": {"it_is": "a whole molecule", "its_anions": [{"atom": "O", "its_metals_(and_how_many_O_each_has)": "In at 2.48 Å (5 O)", "Bader_charge_e": -1.26}], "hydrogen": [{"nearest_O_Å": 0.969, "next_O_Å": 1.92, "between_those_O_Å": 2.59, "nearest_O's_metals": "In at 2.48 Å (5 O)", "other_H_Å": 1.588, "Bader_charge_e": 0.61}, {"nearest_O_Å": 0.985, "next_O_Å": 1.76, "between_those_O_Å": 2.66, "nearest_O's_metals": "In at 2.48 Å (5 O)", "other_H_Å": 1.588, "Bader_charge_e": 0.63}], "from_the_chosen_site_Å": 2.46, "film's_change": {"furthest_move": "O by 0.57 Å", "move_over_0.5_Å": "1 O"}, "its_own_atoms'_wavenumbers_cm⁻¹": [3678, 3337, 1594, 808, 610, 491, 308, 220, 195], "formation_energy_eV": {"r²SCAN": -0.3, "HSE06": 0.03, "DD-PBE0": 0.01, "HISS": -0.04, "HSE06, relaxed": 0.03}, "to_add_for_a_free_energy_eV": {"against": "0.01 bar of H₂O", "100 °C": 0.83}}}], "two_hydroxyls_over_the_whole_molecule_eV": {"r²SCAN": -0.38, "HSE06": -0.33, "DD-PBE0": -0.34, "HISS": -0.33, "HSE06, relaxed": -0.33}, "note_on_the_runs": "A run of rough relaxations has up to four, with the time of all and the steps of the longest.", "run_times": ["rough r²SCAN relaxations of a search, in our DFT code, 49 runs (180 to 183 atoms): 92 to 1,985 s each on 4 vCPUs (AMD EPYC, Intel Xeon).", "relaxations with a learned potential, and not DFT (183 atoms): 7 s on one shared H100.", "r²SCAN relaxation and single point, in our DFT code, 3 runs (180 to 183 atoms): 192 to 430 s each on 8 vCPUs (AMD EPYC, Intel Xeon).", "single points in HSE06, DD-PBE0, HISS, with the search for lower states, in our DFT code, 3 runs (180 to 183 atoms): 42 to 43 s each on one H100.", "HSE06 relaxation and single point, in our DFT code, 3 runs (180 to 183 atoms): 25 to 28 s each on one H100.", "r²SCAN force constants by finite differences, in our DFT code, 3 runs (180 to 183 atoms): 606 to 844 s each on 8 vCPUs (AMD EPYC, Intel Xeon).", "the molecule H₂O in each method, with its modes, in our DFT code (3 atoms): 178 s on 8 vCPUs (AMD EPYC).", "single points in r²SCAN, HSE06, DD-PBE0, HISS, with the search for lower states, in our DFT code (180 atoms): 137 s on one H100.", "single points in HSE06, with the search for lower states, in our DFT code (180 atoms): 44 s on one H100."]}